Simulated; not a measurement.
{"formula": "Ca8AlSn2", "space_group": "Immm", "property": "electric field gradients and quadrupole couplings", "method": {"name": "r²SCAN", "program": "dft", "known_error": "In our tests on 74 crystals, 83 quadrupole couplings of various elements lay typically 10% from the measured ones, and within 25% four times in five, though small ones can be far off."}, "notes": ["The gradients are for atoms at rest. Vzz is the tensor's principal value of largest size. A coupling is the size of eQVzz/h, for the isotope's tabulated quadrupole moment Q (Stone, IAEA, INDC(NDS)-0833, 2021). A site's number counts its element's sites in the structure's order.", "Spin–orbit coupling is left out, which can move the gradients at and beside Sn. In our tests it moved some heavy elements' by next to nothing, and Bi's in Bi₂Se₃ by over half."], "caution": "Some of these results are doubtful; see the notes after them.", "values": {"sites": {"Ca1": {"Vzz_1e21_V_per_m2": -0.71, "asymmetry": 0.78, "isotope": "43Ca", "quadrupole_coupling_size_MHz": 0.705, "highest_NQR_line_MHz": 0.141}, "Ca2": {"Vzz_1e21_V_per_m2": -1.19, "asymmetry": 0.99, "isotope": "43Ca", "quadrupole_coupling_size_MHz": 1.17, "highest_NQR_line_MHz": 0.225}, "Ca3": {"Vzz_1e21_V_per_m2": -1.77, "asymmetry": 0.57, "isotope": "43Ca", "quadrupole_coupling_size_MHz": 1.74, "highest_NQR_line_MHz": 0.361}, "Al": {"Vzz_1e21_V_per_m2": -1.1, "asymmetry": 0.3, "Vzz_axis": "along b", "isotope": "27Al", "quadrupole_coupling_size_MHz": 3.88, "highest_NQR_line_MHz": 1.15}, "Sn": {"Vzz_1e21_V_per_m2": -7.28, "asymmetry": 0.1}}}, "structure": {"cell": {"a": 5.464, "b": 7.473, "c": 17.082}, "sites": [["Ca", "4g", 0, 0.2506, 0], ["Ca", "4i", 0, 0, 0.1892], ["Ca", "8l", 0, 0.2344, 0.3622], ["Al", "2b", 0, 0.5, 0.5], ["Sn", "4j", 0.5, 0, 0.3119]], "relaxed_in": "r²SCAN", "starting_structure": "a calculated one from the Alexandria database"}, "ground_state": {"method": "r²SCAN", "program": "dft", "energy_above_hull_meV_per_atom": 88, "magnetic_order": "none"}, "notes_on_the_results": {"notes": ["By Löwdin's projections, Al's p orbital along the axis of Vzz holds 1.05 electrons, and the two across it 0.97 each on average. These counts move charge from anions to cations, so they compare only between sites with like neighbours, and to about 0.03 electron. In our tests an imbalance of under 0.2 electron followed the gradient poorly.", "At Ca1, Ca2, Ca3 and Sn, a coarser mesh of k-points may change the gradient by up to a quarter, or by 0.04 × 10²¹ V/m² where it is small.", "Where the asymmetry is near 1, Vzz's sign and axis say little."]}, "run_times": {"this_property": ["r²SCAN single point with electric field gradients (11 atoms, 560 k-points): 14 s on 16 vCPUs (AMD EPYC).", "r²SCAN single point with electric field gradients (11 atoms, 243 k-points): 23 s on 4 vCPUs (AMD EPYC).", "r²SCAN single point (11 atoms, 243 k-points): 34 s on 4 vCPUs (AMD EPYC).", "Together these used 7.5 vCPU-minutes."]}}